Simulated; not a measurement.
{"series": "CCCHO* + O* → CCCO* + OH*, on the clean faces of conductors", "what_changes": "the face", "about": "These values are gathered from the members' own records, and the series may have further members that aren't given here. A pair of members is compared in the methods that have both. The methods disagree on it if two put it in opposite orders, each by more than any stated margin, and it's otherwise too close to tell if one is within that margin. Signs are counted likewise. A percentage is null where the mean size is within the margin. Agreement between methods doesn't show that they're right.", "quantities": [{"quantity": "the reaction's energy, in eV", "methods_and_checks": ["Plane-wave PAW DFT. rev-vdW-DF2 made the structures and vibrations, from starts that learned potentials proposed, and r²SCAN+rVV10, optB88-vdW and RPBE are single points on those structures. optB88-vdW is close kin to rev-vdW-DF2, so their agreement shows little, and RPBE has no dispersion, so it binds large fragments too weakly. A star marks what is adsorbed. Each fragment is alone in its cell on a clean face, where a film that grows is crowded and rough. Energies are electronic, with no zero-point energy unless they say so. Against 9 binding energies of H, O and small molecules on Ru, Rh and Ir, derived from measurements, the mean absolute error was 0.33 eV (29% of the mean size) in rev-vdW-DF2, 0.49 (43%) in r²SCAN+rVV10, 0.33 (29%) in optB88-vdW and 0.29 (25%) in RPBE. In rev-vdW-DF2, all of them were too strong. RPBE's error is mostly that of NH₃ and two alkanes, which it binds too weakly or not at all. In rev-vdW-DF2, 7 differences between them of over 0.2 eV (0.61 on average) were 25% off, and 100% had the right sign. So rev-vdW-DF2 missed our pass mark (0.2 eV and 25%, with differences under 50% off and 85% right in sign). Trends between faces are barely tested. No measured case had a halogen, a precursor or a large ligand, or was on Mo or a compound."], "members": [{"member": "Cu(111)", "rev-vdW-DF2": -0.31, "r²SCAN+rVV10": -0.13, "optB88-vdW": -0.29, "RPBE": -0.67}, {"member": "Rh(100)", "rev-vdW-DF2": 0.08, "r²SCAN+rVV10": 0.17, "optB88-vdW": 0.04, "RPBE": -0.32}, {"member": "Rh(211)", "rev-vdW-DF2": -0.52, "r²SCAN+rVV10": -0.58, "optB88-vdW": -0.51, "RPBE": -0.81}, {"member": "Ru(10-15)", "rev-vdW-DF2": 0.27, "r²SCAN+rVV10": 0.34, "optB88-vdW": 0.28, "RPBE": 0.11}], "agreement": {"margin": 0.05, "all methods but RPBE": {"on_each_member's_sign": {"agree": 3, "disagree": 0, "too_close_to_tell": 1}, "on_each_pair's_order": {"agree": 6, "disagree": 0}}, "all methods": {"on_each_member's_sign": {"agree": 3, "disagree": 1}, "on_each_pair's_order": {"agree": 6, "disagree": 0}}, "r²SCAN+rVV10 against rev-vdW-DF2": {"on_each_member's_sign": {"agree": 4, "disagree": 0}, "on_each_pair's_order": {"agree": 6, "disagree": 0}, "mean_difference": 0.07, "mean_absolute_difference_as_percent_of_the_mean_size": 33.9, "mean_absolute_difference_in_changes_between_members_as_percent_of_their_mean_size": 26.8}, "optB88-vdW against rev-vdW-DF2": {"on_each_member's_sign": {"agree": 3, "disagree": 0, "too_close_to_tell": 1}, "on_each_pair's_order": {"agree": 6, "disagree": 0}, "mean_difference": 0.0, "mean_absolute_difference_as_percent_of_the_mean_size": 6.8, "mean_absolute_difference_in_changes_between_members_as_percent_of_their_mean_size": 6.5}, "RPBE against rev-vdW-DF2": {"on_each_member's_sign": {"agree": 3, "disagree": 1}, "on_each_pair's_order": {"agree": 6, "disagree": 0}, "mean_difference": -0.303, "mean_absolute_difference_as_percent_of_the_mean_size": 102.5, "mean_absolute_difference_in_changes_between_members_as_percent_of_their_mean_size": 28.6}}}, {"quantity": "the barrier, as the rise from the reactants to the highest of them, the top and the products, in eV", "methods_and_checks": ["Plane-wave PAW DFT. rev-vdW-DF2 made the structures and vibrations, from starts that learned potentials proposed, and r²SCAN+rVV10, optB88-vdW and RPBE are single points on those structures. optB88-vdW is close kin to rev-vdW-DF2, so their agreement shows little, and RPBE has no dispersion, so it binds large fragments too weakly. A star marks what is adsorbed. Each fragment is alone in its cell on a clean face, where a film that grows is crowded and rough. Energies are electronic, with no zero-point energy unless they say so. Against 15 barriers of small molecules on Ru, Rh, Ir and NiAl, derived from measurements (three are those of functionals that match molecular beams, one of them RPBE), the mean absolute error was 0.41 eV (46% of the mean size) in rev-vdW-DF2, 0.50 (55%) in r²SCAN+rVV10, 0.35 (39%) in optB88-vdW and 0.16 (18%) in RPBE. On average rev-vdW-DF2 put the 7 from the gas 0.56 eV (77%) too low, the 5 splittings on the surface 0.29 eV (31%) too low and the 3 recombinations 0.28 eV (22%) too high. In rev-vdW-DF2, 29 differences between them of over 0.2 eV (0.87 on average) were 58% off, and 86% had the right sign. So rev-vdW-DF2 missed our pass mark (0.2 eV and 25%, with differences under 50% off and 85% right in sign). RPBE met it. Trends between faces are barely tested. No measured case had a halogen, a precursor or a large ligand, or was on Mo or a silicide."], "members": [{"member": "Cu(111)", "rev-vdW-DF2": 0.82, "r²SCAN+rVV10": 1.07, "optB88-vdW": 0.85, "RPBE": 0.6}, {"member": "Rh(100)", "rev-vdW-DF2": 1.38, "r²SCAN+rVV10": 1.69, "optB88-vdW": 1.36, "RPBE": 0.98}, {"member": "Rh(211)", "rev-vdW-DF2": 1.19, "r²SCAN+rVV10": 1.21, "optB88-vdW": 1.23, "RPBE": 1.31}, {"member": "Ru(10-15)", "rev-vdW-DF2": 1.67, "r²SCAN+rVV10": 1.79, "optB88-vdW": 1.7, "RPBE": 1.88}], "agreement": {"margin": 0.05, "all methods but RPBE": {"on_each_member's_sign": {"agree": 4, "disagree": 0}, "on_each_pair's_order": {"agree": 6, "disagree": 0}}, "all methods": {"on_each_member's_sign": {"agree": 4, "disagree": 0}, "on_each_pair's_order": {"agree": 5, "disagree": 1}}, "r²SCAN+rVV10 against rev-vdW-DF2": {"on_each_member's_sign": {"agree": 4, "disagree": 0}, "on_each_pair's_order": {"agree": 6, "disagree": 0}, "mean_difference": 0.175, "mean_absolute_difference_as_percent_of_the_mean_size": 13.8, "mean_absolute_difference_in_changes_between_members_as_percent_of_their_mean_size": 36.5}, "optB88-vdW against rev-vdW-DF2": {"on_each_member's_sign": {"agree": 4, "disagree": 0}, "on_each_pair's_order": {"agree": 6, "disagree": 0}, "mean_difference": 0.02, "mean_absolute_difference_as_percent_of_the_mean_size": 2.4, "mean_absolute_difference_in_changes_between_members_as_percent_of_their_mean_size": 6.6}, "RPBE against rev-vdW-DF2": {"on_each_member's_sign": {"agree": 4, "disagree": 0}, "on_each_pair's_order": {"agree": 5, "disagree": 1}, "mean_difference": -0.0725, "mean_absolute_difference_as_percent_of_the_mean_size": 18.8, "mean_absolute_difference_in_changes_between_members_as_percent_of_their_mean_size": 79.2}}}]}